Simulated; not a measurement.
{"formula": "Be2(BO3)(OH)", "space_group": "Pbca", "property": "the electronic and static permittivities, Born charges and optical vibrations at Γ", "method": {"name": "the dielectric response, starting from the crystal as relaxed in HSE06", "program": "our DFT code", "run_in": "HSE06", "as_run": ["Our DFT code calculated the response to a field and the vibrations at Γ by perturbation theory in HSE06, for the relaxed crystal. The force constants come from a coarser k-mesh than usual, and are corrected by the change that r²SCAN shows between the two."], "by_quantity": ["birefringence: HSE06, of the electrons alone, at long wavelengths; in size", "refractive index: HSE06, of the electrons alone, at long wavelengths"], "in_general": "Perturbation theory gives the electronic permittivity and, except in most magnets, the Born charges. Where it can't take the ground state's functional, another stands in. Harmonic vibrations give the ions' part. Against measurements, r²SCAN's electronic permittivity was typically 5% off (HSE06's 2%), at worst 31% high or 66% low, and the top frequency 3%. Across 120 crystals, r²SCAN's static permittivity was typically 4% off below 20, and 21% above. Our DFT code gives the electrons' response and force constants. A repeat uses VASP. Our own scripts take slopes where runs give only forces or Berry phases, impose symmetry and sum rules, find the modes, and apply Gonze and Lee's formulas."}, "notes": ["Our DFT code calculated the response to a field and the vibrations at Γ by perturbation theory in HSE06, for the relaxed crystal. The force constants come from a coarser k-mesh than usual, and are corrected by the change that r²SCAN shows between the two."], "structure": {"cell": {"a": 4.42, "b": 9.833, "c": 12.186}, "sites": [["Be", "8c", 0.2228, 0.2393, 0.0682], ["Be", "8c", 0.2388, 0.0054, 0.1889], ["H", "8c", 0.0414, 0.1804, 0.7218], ["B", "8c", 0.226, 0.1091, 0.3919], ["O", "8c", 0.083, 0.6045, 0.1043], ["O", "8c", 0.1179, 0.6891, 0.4642], ["O", "8c", 0.12, 0.5398, 0.3121], ["O", "8c", 0.2059, 0.1566, 0.6728]], "relaxed_in": "HSE06", "starting_structure": "a calculated one from the Materials Project"}, "values": {"electronic_permittivity": 2.48, "static_permittivity": 4.6, "refractive_index": 1.574, "birefringence": 0.073, "lowest_optical_vibration_at_Γ_in_cm⁻¹": 94, "highest_vibration_at_Γ_without_the_longitudinal_shift_in_cm⁻¹": 3682, "highest_vibration_at_Γ_with_the_longitudinal_shift_in_cm⁻¹": 3683}, "notes_on_the_results": {"notes": ["Electronic permittivity ε∞, with the ions held: 2.60 along a, 2.37 along b and 2.47 along c, with a mean of 2.48. Well below the gap and above the vibrations, the mean gives a refractive index of 1.574, and the birefringence is 0.073.", "Born charges in e, as means over directions, with their range over an element's sites: Be +1.84 to +1.86, H +0.51, B +2.08, O −1.63 to −1.42.", "Static permittivity, with the ions free and the cell held: 4.86 along a, 4.31 along b and 4.58 along c, with a mean of 4.58. Of the 2.11 that the ions add to the mean, 0.45 comes from the vibration at 765 cm⁻¹ (kinetic energy 77% Be and 19% O), 0.31 from that at 739 cm⁻¹ (60% Be and 34% O) and 0.19 from that at 750 cm⁻¹ (56% Be and 34% O). The polar vibrations' mean frequency, weighted by what each adds and taken over inverse squares, is 751 cm⁻¹. That leaves out those under 362 cm⁻¹, which together add only 0.10.", "Optical vibrations at Γ, without the longitudinal shift, run from 94 to 3682 cm⁻¹, and number 189. The lowest one's kinetic energy is 72% O, 15% Be and 12% B, and the highest one's 94% H. With the field that a long polar wave brings, the highest frequency in any direction is 3683 cm⁻¹."]}, "run_times": {"this_calculation": ["Our DFT code, HSE06 DFPT Γ-point phonons with their ground state (64 atoms, 8 k-points): 8.6 min on 32 vCPUs (AMD EPYC).", "Our DFT code, r²SCAN DFPT Γ-point phonons with their ground state, 2 runs (64 atoms): 85 s (20 k-points) and 2.3 min (8 k-points) on 16 vCPUs (AMD EPYC).", "Our DFT code, HSE06 single point (64 atoms, 6 k-points): 14 s on 16 vCPUs (AMD EPYC).", "Our DFT code, HSE06 DFPT permittivity and Born charges with their ground state (64 atoms, 6 k-points): 6.2 min on 16 vCPUs (AMD EPYC).", "Together these used 7.3 vCPU-hours."]}}